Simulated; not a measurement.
{"formula": "Na4Sc3AlTe8", "space_group": "R-3m", "property": "relaxed structure and formation energy", "method": {"name": "r²SCAN+rVV10", "program": "dft"}, "notes": ["A learned potential took the relaxation's first steps, and DFT finished it. No distortion of lower symmetry was looked for, except any that an order of spins or orbitals brings, so the crystal may be unstable against one.", "The hull is built from a list of measured and predicted phases of these elements, in the same method. Most of those were relaxed by a learned potential and then loosely by DFT, which in a few left the potential's cell as it was.", "In our tests the cohesive energies of 22 transition metals missed by 0.4 eV per atom on average, and a compound carries its elements' errors in proportion.", "A label such as Na1 counts that element's sites, in the structure's order.", "The formation energy is relative to bcc Na, hcp Sc (ferromagnetic in r²SCAN+rVV10, unlike the real metal; the moments lower that metal by about 40 meV per Sc atom), fcc Al and trigonal Te.", "Our list of phases has no other structure of this formula, so none was compared.", "With spin–orbit coupling a gap in r²SCAN+rVV10 is usually too narrow, so it needn't be nearer the real one than the gap without."], "caution": "Some of these results are doubtful; see the notes after them.", "values": {"formation_energy_eV_per_atom": -1.229, "energy_above_hull_meV_per_atom": 31, "cohesive_energy_eV_per_atom": 3.79, "band_gap_eV": 0.22, "density_g_per_cm3": 4.71, "volume_Å3_per_atom": 28.09, "magnetic_order": "none", "formation_energy_with_spin_orbit_eV_per_atom": -1.221, "band_gap_with_spin_orbit_eV": 0.0, "states_at_fermi_level_with_spin_orbit_per_eV_per_atom": 0.004, "dimensions_of_bonding": 3, "is_polar": false, "nearest_neighbours_Å": {"Al–Te": 2.85, "Sc–Te": 2.93, "Na–Te": 3.17}, "neighbours": {"Na1": "6 Te at 3.25 Å [NaTe₆ octahedron, angles 83 to 97°]", "Na2": "6 Te at 3.17 Å [NaTe₆ octahedron, angles 80 to 100°]", "Sc": "6 Te (2 at 2.93 and 4 at 2.94 Å) [ScTe₆ octahedron, angles 86 to 94°]", "Al": "6 Te at 2.85 Å [AlTe₆ octahedron]", "Te1": "3 Sc at 2.93 Å and 3 Na at 3.17 Å", "Te2": "1 Al at 2.85 Å, 2 Sc at 2.94 Å and 3 Na (2 at 3.17 and 1 at 3.25 Å)"}, "lowest_mixture_of_other_formulas": [{"formula": "NaScTe2", "space_group": "R-3m", "share_of_atoms": 0.75, "formation_energy_eV_per_atom": -1.409, "structure_is_by_analogy": true}, {"formula": "NaAlTe2", "space_group": "I4/mcm", "share_of_atoms": 0.25, "formation_energy_eV_per_atom": -0.811, "structure_is_from": "the Materials Project"}], "energy_above_that_mixture_meV_per_atom": 31}, "structure": {"cell": {"a": 8.376, "c": 22.196}, "sites": [["Na", "3a", 0, 0, 0], ["Na", "9e", 0.5, 0, 0], ["Sc", "9d", 0.5, 0, 0.5], ["Al", "3b", 0, 0, 0.5], ["Te", "6c", 0, 0, 0.2412], ["Te", "18h", 0.1618, 0.8382, 0.5726]], "relaxed_in": "r²SCAN+rVV10", "before_relaxation": {"source": "a calculated one from the Alexandria database", "space_group": "R-3m", "cell": {"a": 8.434, "c": 22.593}, "sites": [["Na", "3a", 0, 0, 0], ["Na", "9e", 0.5, 0, 0], ["Sc", "9d", 0.5, 0, 0.5], ["Al", "3b", 0, 0, 0.5], ["Te", "6c", 0, 0, 0.2403], ["Te", "18h", 0.162, 0.838, 0.5715]]}}, "notes_on_the_results": {"notes": ["The values with spin–orbit coupling rest on a further run, with no atom moved. All the others leave it out. The states at the Fermi level that it has with the coupling are averaged over about 0.1 eV, and the mesh of k-points doesn't resolve so few.", "Through its 6 Te, Na1 shares edges with 6 Na and 6 Sc, and corners with 6 Al. Through its 6 Te, Na2 shares edges with 6 Na, 4 Sc and 2 Al, and corners with 6 Sc. Through its 6 Te, Sc shares edges with 6 Na, 4 Sc and 2 Al, and corners with 6 Na. Through its 6 Te, Al shares edges with 6 Na and 6 Sc, and corners with 6 Na.", "No moments survive from a start with parallel spins.", "Whether the band gap is direct is left open, since the calculated cell is nearly 4 copies of a smaller one, whose bands it folds together.", "With spin–orbit coupling it has no gap, as the valence and conduction bands touch.", "In r²SCAN+rVV10, a gap as narrow as this crystal's is often half the real one, or less."], "on_the_method": {"known_error": "On compounds with a large volume per atom in our tests, it missed measured formation enthalpies by 0.06 eV per atom and volumes by 1.7% on average. Its competing phases and elements may have used any of our builds. Put on one zero, their energies agreed within 0.13 meV per atom in nine of ten, but about one magnetic run in fifty ended in another state."}}, "run_times": {"relaxation_and_ground_state": ["The learned potential PET-MAD, first guess at the structure, which DFT may not use (16 atoms): 12 s on 4 vCPUs (AMD EPYC).", "r²SCAN+rVV10 single point, 5 runs (16 atoms): from 11 s (3×3×3 k-mesh, light settings) to 25 s (108 k-points) on 4 vCPUs (Intel Xeon), summing to 87 s.", "r²SCAN+rVV10 single point (16 atoms, 128 k-points): 7 s on 16 vCPUs (Intel Xeon).", "r²SCAN+rVV10 relaxation (16 atoms, 50 k-points, 5 steps): 16 s on 16 vCPUs (Intel Xeon).", "r²SCAN+rVV10 single point with band energies (16 atoms, 4×4×4 k-mesh, bands at 50 k-points): 18 s on 16 vCPUs (Intel Xeon).", "r²SCAN+rVV10 single point with band energies (16 atoms, 4×4×4 k-mesh, bands at 3 k-points): 13 s on 4 vCPUs (Intel Xeon).", "r²SCAN+rVV10+SOC single point with band energies, 2 runs (16 atoms, 3×3×3 k-mesh): 14 s (bands at 9 k-points) and 22 s (with a search for the band edges over many further k-points) on 16 vCPUs (Intel Xeon).", "r²SCAN+rVV10+SOC single point with density of states (16 atoms, 50 k-points, 400-point k-mesh for the density of states): 5.0 min on 16 vCPUs (Intel Xeon).", "Together these used 1.8 vCPU-hours."]}}